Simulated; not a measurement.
{"formula": "RbGd2CuSeS3", "space_group": "Cmcm", "property": "relaxed structure and formation energy", "method": {"name": "r²SCAN", "program": "dft", "known_error": "On compounds other than oxides and halides in our tests, it missed measured formation enthalpies by 0.06 eV per atom and volumes by 1.6% on average. Its competing phases and elements may have used any of our builds. Put on one zero, their energies agreed within 0.13 meV per atom in nine of ten, but about one magnetic run in fifty ended in another state."}, "notes": ["A learned potential took the relaxation's first steps, and DFT finished it. No distortion of lower symmetry was looked for, except any that an order of spins or orbitals brings, so the crystal may be unstable against one.", "The hull is built from a list of measured and predicted phases of these elements, in the same method. Most of those were relaxed by a learned potential and then loosely by DFT, which in a few left the potential's cell as it was.", "In our tests the cohesive energies of 22 transition metals missed by 0.4 eV per atom on average, and a compound carries its elements' errors in proportion.", "A label such as S1 counts that element's sites, in the structure's order.", "Our list of phases has no other structure of this formula, so none was compared.", "r²SCAN can choose the wrong magnetic order, or give one to a crystal that really has none."], "values": {"formation_energy_eV_per_atom": -1.848, "energy_above_hull_meV_per_atom": 5, "cohesive_energy_eV_per_atom": 4.86, "band_gap_eV": 1.1, "gap_is_direct": false, "least_direct_gap_eV": 1.16, "density_g_per_cm3": 5.37, "volume_Å3_per_atom": 24.68, "magnetic_order": "antiferromagnetic", "kind_of_order_is_decided_in_this_method": true, "net_moment_μB_per_formula_unit": 0.0, "dimensions_of_bonding": 3, "is_polar": false, "nearest_neighbours_Å": {"Cu–S": 2.33, "Cu–Se": 2.45, "Gd–S": 2.75, "Rb–Se": 3.28}, "neighbours": {"Rb": "2 Se at 3.28 Å, 6 S (4 at 3.34 and 2 at 3.85 Å) and 2 Cu at 3.64 Å", "Gd": "5 S (2 at 2.75, 1 at 2.78 and 2 at 2.87 Å) and 1 Se at 2.84 Å [GdS₅Se octahedron, angles 83 to 97°]", "Cu": "2 S at 2.33 Å and 2 Se at 2.45 Å [CuS₂Se₂ tetrahedron, angles 107 to 115°]", "Se": "2 Cu at 2.45 Å (112° apart), 2 Gd at 2.84 Å and 2 Rb at 3.28 Å", "S1": "4 Gd at 2.87 Å and 2 Rb at 3.85 Å", "S2": "1 Cu at 2.33 Å, 3 Gd (2 at 2.75 and 1 at 2.78 Å) and 2 Rb at 3.34 Å"}, "shortest_distances_of_other_pairs_Å": {"Gd–Cu": 3.4}, "lowest_mixture_of_other_formulas": [{"formula": "RbGd2CuS4", "space_group": "Cmcm", "share_of_atoms": 0.75, "formation_energy_eV_per_atom": -1.892, "structure_is_from": "the Materials Project"}, {"formula": "RbGd2CuSe4", "space_group": "Cmcm", "share_of_atoms": 0.25, "formation_energy_eV_per_atom": -1.738, "structure_is_from": "the Materials Project"}], "energy_above_that_mixture_meV_per_atom": 5}, "structure": {"cell": {"a": 4.051, "b": 13.959, "c": 13.97}, "sites": [["Rb", "4c", 0, 0.1156, 0.25], ["Gd", "8f", 0, 0.366, 0.0576], ["Cu", "4c", 0, 0.8321, 0.25], ["Se", "4c", 0, 0.4308, 0.25], ["S", "4a", 0, 0, 0], ["S", "8f", 0, 0.257, 0.6091]], "relaxed_in": "r²SCAN", "before_relaxation": {"source": "a calculated one from the Open Quantum Materials Database", "space_group": "Cmcm", "cell": {"a": 4.049, "b": 13.995, "c": 14.01}, "sites": [["Rb", "4c", 0, 0.1158, 0.25], ["Gd", "8f", 0, 0.366, 0.0581], ["Cu", "4c", 0, 0.8321, 0.25], ["Se", "4c", 0, 0.4319, 0.25], ["S", "4a", 0, 0, 0], ["S", "8f", 0, 0.2574, 0.6084]]}}, "notes_on_the_results": {"notes": ["Through its 1 Se and 5 S, Gd shares edges with 5 Gd and 2 Cu, and corners with 3 Gd (Gd–Se/S–Gd 143 to 180°) and 1 Cu. Through its 2 Se and 2 S, Cu shares edges with 4 Gd, and corners with 2 Gd and 2 Cu (Cu–Se–Cu 112°). That count leaves out Rb.", "The formation energy is relative to bcc Rb, ferromagnetic hcp Gd, fcc Cu, trigonal Se and orthorhombic S₈.", "The band gap is indirect, from Γ to the zone-boundary point k = (0, 1, 0). The least direct gap lies at the zone-boundary point k = (0, 1, 0). Here k is in the reciprocal axes of the conventional cell.", "At its size, the gap in r²SCAN is typically 20 to 40% too narrow, by our tests, and can be under half the real one."]}, "run_times": {"relaxation_and_ground_state": ["The learned potential PET-OMat, first guess at the structure, which DFT may not use (16 atoms): 10 s on 4 vCPUs (AMD EPYC).", "r²SCAN single point (16 atoms, 24 k-points, spin-polarised): 62 s on 4 vCPUs (Intel Xeon).", "r²SCAN single point, 17 runs (spin-polarised): from 15 s (16 atoms, 80 k-points, light settings) to 72 s (32 atoms, 48 k-points, light settings) on 16 vCPUs, summing to 9.2 min.", "r²SCAN relaxation (16 atoms, 80 k-points, spin-polarised, 5 steps): 50 s on 16 vCPUs (Intel Xeon).", "r²SCAN single point with band energies, 2 runs (16 atoms, 96 k-points, spin-polarised): 37 s (bands at 10 k-points) and 75 s (bands at 60 k-points) on 16 vCPUs (Intel Xeon).", "Together these used 3.3 vCPU-hours."]}}